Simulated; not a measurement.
{"formula": "Pb2Cu(BO3)2", "space_group": "P2_1/c", "property": "a calculation that gave no result", "of": {"calculation": "magnetocrystalline anisotropy", "settings": {"functional": "r2SCAN", "self-consistent": false}}, "method": {"name": "magnetocrystalline anisotropy, for the crystal as relaxed in r²SCAN+U (U = 3 eV on Cu)", "program": "dft"}, "notes": ["The remaining notes are on the crystal's structure and ground state.", "In our tests on ten oxides and oxychlorides of divalent Cu, the gap in r²SCAN with a U missed measured ones by 0.4 eV on average, and was from 1.0 too narrow to 0.4 too wide.", "r²SCAN+U can choose the wrong magnetic order, or give one to a crystal that really has none.", "Where Cu is beyond divalent, the gap and the moments can be false: r²SCAN with a U gave both to LaCuO₃, whose films are paramagnetic metals (Wang et al., arXiv:2504.07369, 2025)."], "caution": "The crystal's structure or ground state is in some doubt; see the notes after the results.", "structure": {"cell": {"a": 5.656, "b": 8.805, "c": 6.204, "beta": 115.32}, "sites": [["Pb", "4e", 0.3065, 0.1086, 0.6609], ["Cu", "2a", 0, 0, 0], ["B", "4e", 0.2354, 0.7487, 0.8433], ["O", "4e", 0.0095, 0.6812, 0.3206], ["O", "4e", 0.2366, 0.5948, 0.7931], ["O", "4e", 0.4721, 0.6776, 0.4151]], "relaxed_in": "r²SCAN+U (U = 3 eV on Cu)", "starting_structure": "a calculated one from the Materials Project"}, "ground_state": {"method": "r²SCAN+U", "program": "dft", "energy_above_hull_meV_per_atom": 0, "magnetic_order": "ferromagnetic", "kind_of_order_is_decided_in_this_method": false}, "notes_on_the_results": {"notes": ["The anisotropy is not settled, since second variation couldn't be solved, and self-consistent runs alone aren't made for an order of so low a symmetry. The finest k-mesh has 40 points, with a smearing of 0.05 eV.", "The remaining notes are on the crystal's structure and ground state.", "The magnetic order is undecided, since the lowest states are too close to rank with confidence.", "The gap depends on the order: in r²SCAN+U and on the same k-points, another state, with opposed spins and no net moment, has a gap that is 0.19 eV wider."]}, "run_times": {"this_calculation": ["r²SCAN single point with force-theorem magnetic anisotropy, stopped by an error (22 atoms, 40 k-points, spin-polarised): 45 s on 16 vCPUs (AMD EPYC).", "r²SCAN single point (22 atoms, 40 k-points, spin-polarised): 52 s on 4 vCPUs (AMD EPYC).", "pymatgen, Ewald sums of magnetic dipoles: 1 s on 4 vCPUs (AMD EPYC).", "Together these used 16 vCPU-minutes."]}}